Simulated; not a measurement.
{"formula": "Mg2InVO6", "space_group": "R3", "property": "Raman spectrum", "method": {"name": "harmonic modes at Γ, from force constants, Born charges and Raman tensors by perturbation theory in r²SCAN, with Placzek's formula for a powder's areas at 532 nm and 300 K, off resonance", "program": "The DFT code, with our own scripts for the modes, their symmetries and their areas", "known_error": "In our tests on 40 insulators, half of 110 measured Raman lines were met within 1.4%, and nine in ten within 7%; the line of largest area was the one that is measured strongest in 8 of 10 crystals (whose spectra we took from memory), and no efficiency was set against a measured one."}, "notes": ["Strongest means of largest area. Widths aren't calculated, and a narrow line may stand taller.", "Only a few kinds of bond are examined in naming a mode's motion, so it may also stretch others.", "Stability away from Γ wasn't calculated.", "The remaining notes are on the crystal's structure and ground state.", "In our tests on thirteen oxides of pentavalent V, the gap in r²SCAN was from 13% narrower than the measured one to 30% wider, and more often wider."], "caution": "Some of these results are doubtful; see the notes after them.", "structure": {"cell": {"a": 5.16, "c": 13.819}, "sites": [["Mg", "3a", 0, 0, 0], ["Mg", "3a", 0, 0, 0.4955], ["In", "3a", 0, 0, 0.7158], ["V", "3a", 0, 0, 0.2069], ["O", "9b", 0.0104, 0.3711, 0.9304], ["O", "9b", 0.0117, 0.7209, 0.1054]], "relaxed_in": "r²SCAN", "starting_structure": "a calculated one from the Alexandria database"}, "values": {"lines_allowed_by_symmetry": 18, "strongest_line_cm-1": 265, "strongest_line_percent_of_area": 20, "strongest_line_efficiency_1e-9_per_cm_per_sr": 760, "total_efficiency_1e-9_per_cm_per_sr": 3700, "lines": [{"frequency_cm-1": 147, "symmetry": "A", "area_percent_of_strongest": 38, "kinetic_energy_and_motion": "In 56%, O 31%"}, {"frequency_cm-1": 194, "symmetry": "E", "area_percent_of_strongest": 11, "kinetic_energy_and_motion": "In 45%, O 39%"}, {"frequency_cm-1": 261, "symmetry": "E", "area_percent_of_strongest": 70, "kinetic_energy_and_motion": "O 65%, V 25%"}, {"frequency_cm-1": 265, "symmetry": "A", "area_percent_of_strongest": 100, "kinetic_energy_and_motion": "Mg 71%, V 22%"}, {"frequency_cm-1": 286, "symmetry": "E", "area_percent_of_strongest": 12, "kinetic_energy_and_motion": "Mg 48%, O 36%"}, {"frequency_cm-1": 308, "symmetry": "E", "area_percent_of_strongest": 21, "kinetic_energy_and_motion": "O 65%, Mg 31%"}, {"frequency_cm-1": 313, "symmetry": "A", "area_percent_of_strongest": 9, "kinetic_energy_and_motion": "O 53%, Mg 45%"}, {"frequency_cm-1": 346, "symmetry": "E", "area_percent_of_strongest": 5, "kinetic_energy_and_motion": "O 51%, Mg 46%"}, {"frequency_cm-1": 365, "symmetry": "A", "area_percent_of_strongest": 12, "kinetic_energy_and_motion": "O 80%, Mg 20%"}, {"frequency_cm-1": 417, "symmetry": "A", "area_percent_of_strongest": 12, "kinetic_energy_and_motion": "V 47%, Mg 27%, O 23%"}, {"frequency_cm-1": 432, "symmetry": "E", "area_percent_of_strongest": 18, "kinetic_energy_and_motion": "O 71%, Mg 22%"}, {"frequency_cm-1": 438, "symmetry": "A", "area_percent_of_strongest": 4, "kinetic_energy_and_motion": "O 96%"}, {"frequency_cm-1": 474, "symmetry": "E", "area_percent_of_strongest": 17, "kinetic_energy_and_motion": "O 78%, Mg 20%"}, {"frequency_cm-1": 570, "symmetry": "A", "area_percent_of_strongest": 44, "kinetic_energy_and_motion": "O 89%"}, {"frequency_cm-1": 575, "symmetry": "E", "area_percent_of_strongest": 43, "kinetic_energy_and_motion": "O 70%, V 25%; stretches V–O"}, {"frequency_cm-1": 591, "symmetry": "A", "area_percent_of_strongest": 18, "kinetic_energy_and_motion": "O 96%"}, {"frequency_cm-1": 639, "symmetry": "E", "area_percent_of_strongest": 11, "kinetic_energy_and_motion": "O 93%"}, {"frequency_cm-1": 742, "symmetry": "A", "area_percent_of_strongest": 43, "kinetic_energy_and_motion": "O 98%; stretches V–O"}], "optical_modes_by_where_symmetry_allows_them": {"Raman and infrared": "9A + 9E"}, "mean_electronic_permittivity": 5.04}, "ground_state": {"method": "r²SCAN", "program": "dft", "energy_above_hull_meV_per_atom": 102, "magnetic_order": "none"}, "notes_on_the_results": {"notes": ["The line at 261 cm⁻¹ is 70% as strong as the strongest, so the calculation's error could make them change places.", "In the vibration at 265 cm⁻¹, with the largest move of an atom taken as 0.1 Å, the first-order changes of length include −0.02 to +0.03 Å for V–O (1.78 to 2.03 Å long, and changing most at 2.03) and −0.03 to +0.06 Å for Mg–O (1.98 to 2.19 Å long, and changing most at 2.19).", "For the three strongest lines, the sites with at least 15% of the kinetic energy are: Mg2 (68%) and V (22%) in the A line at 265 cm⁻¹; O1 (36%), O2 (29%) and V (25%) in the E line at 261 cm⁻¹; O2 (65%) and O1 (24%) in the A line at 570 cm⁻¹. An element's sites are numbered in the structure's order.", "With a least direct gap of only 2.24 eV in r²SCAN, the Raman strengths are rough, and in our test a gap of 1.2 eV gave ZnO the wrong strongest line. They grow fast as a gap narrows, so any error in the gap shows in them, and a laser of 2.33 eV that is near the real gap, or above it, gives other strengths, by resonance.", "Polar modes are given at their transverse frequencies, with only the Raman area that is scattered within about 15 cm⁻¹ of those. Their longitudinal and oblique waves scatter at other frequencies, up to 772 cm⁻¹, and are left out of the lines, the total and the shares."]}, "run_times": {"this_property": ["r²SCAN DFPT Γ-point phonons, permittivity and Born charges with their ground state (10 atoms, 162 k-points, further k-points of its own for the field's response): 28 s on 16 vCPUs (Intel Xeon).", "r²SCAN DFPT Raman tensors and χ⁽²⁾ with their ground state (10 atoms, 5×5×5 k-mesh, further k-points of its own for the field's response): 32 s on 16 vCPUs (Intel Xeon).", "Together these used 16 vCPU-minutes."]}}